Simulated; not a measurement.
{"formula": "NH4MgBr3", "space_group": "P6_3", "property": "relaxed structure and formation energy", "method": {"name": "r²SCAN+rVV10", "program": "dft", "known_error": "On molecular and organic crystals with hydrogen in our tests, none with a Hubbard U, it put 14 formation energies 0.1 eV per atom below their measured enthalpies, and made volumes 5% too small, on average. Its competing phases and elements may have used any of our builds. Put on one zero, their energies agreed within 0.13 meV per atom in nine of ten, but about one magnetic run in fifty ended in another state."}, "notes": ["The hull is built from a list of measured and predicted phases of these elements, in the same method. Most of those were relaxed by a learned potential and then loosely by DFT, which in a few left the potential's cell as it was.", "The formation energy leaves out zero-point energy, which matters with so much hydrogen, and in our tests those of compounds rich in N–H bonds lay 0.06 to 0.19 eV per atom below their measured enthalpies.", "A label such as H1 counts that element's sites, in the structure's order.", "Our list of phases has no other structure of this formula, so none was compared.", "The gap in r²SCAN+rVV10 is typically 20 to 30% too narrow, by our tests."], "caution": "Some of these results are doubtful; see the notes after them.", "structure": {"cell": {"a": 7.41, "c": 6.5}, "sites": [["N", "2b", "1/3", "2/3", 0], ["H", "2b", "1/3", "2/3", 0.1576], ["H", "6c", 0.201, 0.6664, 0.9503], ["Mg", "2a", 0, 0, 0.1861], ["Br", "6c", 0.1202, 0.3251, 0.4349]], "relaxed_in": "r²SCAN+rVV10", "before_relaxation": {"source": "a calculated one from the Alexandria database", "space_group": "P6_3", "cell": {"a": 7.766, "c": 6.717}, "sites": [["N", "2b", "1/3", "2/3", 0], ["H", "2b", "1/3", "2/3", 0.1533], ["H", "6c", 0.2123, 0.6786, 0.9506], ["Mg", "2a", 0, 0, 0.1394], ["Br", "6c", 0.0768, 0.3027, 0.388]]}}, "values": {"formation_energy_eV_per_atom": -0.962, "energy_above_hull_meV_per_atom": 8, "cohesive_energy_eV_per_atom": 3.23, "band_gap_eV": 4.84, "gap_is_direct": true, "least_direct_gap_eV": 4.84, "density_g_per_cm3": 3.03, "volume_Å3_per_atom": 17.17, "magnetic_order": "none", "dimensions_of_bonding": 1, "is_polar": true, "nearest_neighbours_Å": {"N–H": 1.02, "H–Br": 2.41, "Mg–Br": 2.66}, "neighbours": {"N": "4 H (1 at 1.02 and 3 at 1.03 Å)", "H1": "1 N at 1.02 Å, facing 3 Br at 2.86 Å (N–H···Br 129°)", "H2": "1 N at 1.03 Å, facing 1 Br at 2.41 Å (N–H···Br 164°)", "Mg": "6 Br (3 at 2.66 and 3 at 2.67 Å) [MgBr₆ octahedron, angles 86 to 93°]", "Br": "1 H at 2.41 Å (bonded to another atom) and 2 Mg at 2.66 and 2.67 Å (Mg–Br–Mg 75°)"}, "shortest_distances_of_other_pairs_Å": {"Mg–Mg": 3.25}, "lowest_mixture_of_other_formulas": [{"formula": "NH4Br", "space_group": "P-43m", "share_of_atoms": 0.667, "formation_energy_eV_per_atom": -0.6, "structure_is_from": "the Materials Project"}, {"formula": "MgBr2", "space_group": "P-3m1", "share_of_atoms": 0.333, "formation_energy_eV_per_atom": -1.71, "structure_is_from": "the Materials Project"}], "energy_above_that_mixture_meV_per_atom": 8}, "notes_on_the_results": {"notes": ["DFT reaches this structure both by itself and after a learned potential has taken the relaxation's first steps. No distortion of lower symmetry was looked for, except any that an order of spins or orbitals brings, so the crystal may be unstable against one.", "The crystal's relaxation moved far from the starting structure.", "Through its 6 Br, Mg shares faces with 2 Mg. That count leaves out N.", "The strongest bonds, judged by their lengths, form chains and separate NH₄ groups, and the shortest contact between those is H–Br at 2.41 Å. Between atoms other than H it is N–Br at 3.42 Å.", "The formation energy is relative to N₂ molecules, H₂ molecules, hcp Mg and solid Br₂.", "No moments survive from a start with parallel spins.", "The band gap is direct, at Γ. The valence bands are as high at M, to within 0.01 eV."]}, "run_times": {"relaxation_and_ground_state": ["The learned potential PET-MAD, first guess at the structure, which DFT may not use (18 atoms): 11 s on 4 vCPUs (Intel Xeon).", "r²SCAN+rVV10 single point, 2 runs (18 atoms, 36 k-points, spin-polarised): 25 to 26 s each on 4 vCPUs (Intel Xeon).", "r²SCAN+rVV10 relaxation, 3 runs (18 atoms): from 5 s (150 k-points, 2 steps) to 9 s (3×3×3 k-mesh, 7 steps) on 16 vCPUs, summing to 22 s.", "r²SCAN+rVV10 single point with band energies (18 atoms, 36 k-points, bands at 47 k-points): 6 s on 16 vCPUs (AMD EPYC).", "r²SCAN+rVV10 single point with band energies (18 atoms, 36 k-points, bands at 10 k-points): 12 s on 4 vCPUs (AMD EPYC).", "Together these used 12 vCPU-minutes."]}}